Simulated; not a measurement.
{"formula": "W2Co9Ni", "space_group": "P4/mmm", "property": "altermagnetism and spin splitting", "method": {"name": "r²SCAN", "program": "dft", "known_error": "Its classing of a given order agreed with a second analysis for all 137 antiferromagnets in our tests, so it is as sure as the calculated order and structure."}, "notes": ["The values leave out spin–orbit coupling.", "The remaining notes are on the crystal's structure and ground state.", "r²SCAN puts the magnetic metals Cr, Fe and Co too low in energy beside many of their compounds, so one that has been made can seem unstable, most of all where that element is among its competing phases.", "r²SCAN can give a metal moments that are too large, or that the real one lacks, and can choose the wrong order."], "caution": "The crystal's structure or ground state is in some doubt; see the notes after the results.", "values": {"is_altermagnet": false, "largest_spin_moment_within_a_sphere_μB": 1.85}, "structure": {"cell": {"a": 3.57, "c": 10.512}, "sites": [["W", "2g", 0, 0, 0.3299], ["Co", "1c", 0.5, 0.5, 0], ["Co", "2e", 0, 0.5, 0.5], ["Co", "2h", 0.5, 0.5, 0.3334], ["Co", "4i", 0, 0.5, 0.1583], ["Ni", "1a", 0, 0, 0]], "relaxed_in": "r²SCAN", "starting_structure": "a calculated one from the Alexandria database"}, "ground_state": {"method": "r²SCAN", "program": "dft", "energy_above_hull_meV_per_atom": 140, "magnetic_order": "antiferromagnetic", "kind_of_order_is_decided_in_this_method": false}, "notes_on_the_results": {"notes": ["In the calculated order, spins are parallel out to 3.33 Å, and opposed in all of the Co3–Co3 pairs at 3.50 Å and in none of the Co1–Co3 pairs at 3.50 Å. An element's sites are numbered as they come in the structure. The real crystal's pattern can be another.", "It isn't an altermagnet, since a translation takes one spin's atoms to the other's, which makes the two spins' bands the same at every k-point. None of the orders that were searched is one.", "The remaining notes are on the crystal's structure and ground state.", "The magnetic order is undecided, since the lowest states are too close to rank with confidence."]}}